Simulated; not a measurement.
{"formula": "C3H4EuN4O3", "space_group": "P2_1/c", "property": "magnetic ground state among collinear orders", "method": {"name": "r²SCAN+rVV10", "program": "dft", "known_error": "On compounds whose moments are Eu's in our tests, it told rightly whether a magnet has a net moment or is an antiferromagnet in 40 of 65, gave a net moment to 25 of the 51 antiferromagnets, and gave moments to all 6 that have no magnetic order. Its competing phases and elements may have used any of our builds. Put on one zero, their energies agreed within 0.13 meV per atom in nine of ten, but about one magnetic run in fifty ended in another state."}, "notes": ["The moments are spins alone, and a site's is that within a sphere whose radius is about 0.4 of its atom's shortest bond.", "r²SCAN can make the volume of a compound of divalent Eu 5% too small.", "r²SCAN puts europium's filled 4f states too high, so the real gap may be much wider than r²SCAN's."], "caution": "Some of these results are doubtful; see the notes after them.", "structure": {"cell": {"a": 7.723, "b": 6.994, "c": 12.868, "beta": 99.23}, "sites": [["Eu", "4e", 0.0071, 0.223, 0.1957], ["C", "4e", 0.1575, 0.6322, 0.0748], ["C", "4e", 0.1809, 0.13, 0.9605], ["C", "4e", 0.3861, 0.5531, 0.7883], ["O", "4e", 0.1775, 0.7131, 0.9946], ["O", "4e", 0.2212, 0.5339, 0.7705], ["O", "4e", 0.2144, 0.1601, 0.0542], ["N", "4e", 0.1401, 0.5518, 0.1538], ["N", "4e", 0.1489, 0.0998, 0.8687], ["N", "4e", 0.4691, 0.5903, 0.8862], ["N", "4e", 0.4815, 0.538, 0.7105], ["H", "4e", 0.3924, 0.6257, 0.94], ["H", "4e", 0.3859, 0.0301, 0.7747], ["H", "4e", 0.4045, 0.1338, 0.6016], ["H", "4e", 0.417, 0.005, 0.1399]], "relaxed_in": "r²SCAN+rVV10", "starting_structure": "a calculated one from the Open Quantum Materials Database"}, "values": {"magnetic_order": "ferromagnetic", "kind_of_order_is_decided_in_this_method": false, "net_moment_μB_per_formula_unit": 7.0, "magnetisation_T": 0.48, "site_moments_μB": {"Eu": 6.75}, "list_of_orders": [{"order": "parallel spins", "energy_meV_per_magnetic_atom": 0}, {"order": "spins opposed in none of the Eu–Eu pairs at 3.77 Å, none at 5.91 Å and all at 7.72 Å", "energy_meV_per_magnetic_atom": 0.1}, {"order": "spins opposed in none of the Eu–Eu pairs at 3.77 Å, all at 5.91 Å and none at 7.72 Å", "energy_meV_per_magnetic_atom": 0.7}, {"order": "spins opposed in none of the Eu–Eu pairs at 3.77 Å, all at 5.91 Å and all at 7.72 Å", "energy_meV_per_magnetic_atom": 0.8}, {"order": "spins opposed in all of the Eu–Eu pairs at 3.77 Å, none at 5.91 Å and none at 7.72 Å", "energy_meV_per_magnetic_atom": 3.9}]}, "ground_state": {"method": "r²SCAN+rVV10", "program": "dft", "energy_above_hull_meV_per_atom": 79}, "notes_on_the_results": {"notes": ["By their coarse meshes of k-points, the list's energies can be several meV off.", "The magnetic order is undecided, since the lowest states are too close to rank with confidence. One of them has opposed spins and no net moment, and the values are for another.", "This is the lowest state found from 14 collinear starts. The list's distances and energies, per Eu, are from rougher runs with fewer k-points, on the structure relaxed from parallel spins. With the full k-points, and relaxed only where that promised a gain, the best other state lies 0.1 meV per Eu higher. In the rougher runs, an opposed order at +3.9 meV per Eu has a gap in r²SCAN+rVV10 that is 0.08 eV wider than parallel spins'. The list leaves out further states, from +2.1 up."]}}